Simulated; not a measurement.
{"formula": "Na4MgNi4O10", "space_group": "P1", "property": "electric field gradients and quadrupole couplings", "method": {"name": "r²SCAN+U (U = 2.4 eV on Ni)", "program": "our DFT code", "known_error": "In our tests on 74 crystals, none a known magnet or with a U, 83 quadrupole couplings lay typically 10% from the measured ones, but small ones can be far off, and in four salts with nearly degenerate d orbitals Fe's Mössbauer splittings were mostly 1.6 to 3 times too large."}, "notes": ["The gradients are for atoms at rest. Vzz is the tensor's principal value of largest size. A coupling is the size of eQVzz/h, for the isotope's tabulated quadrupole moment Q (Stone, IAEA, INDC(NDS)-0833, 2021). A site's number counts its element's sites in the structure's order.", "The gradient at Ni1, Ni2, Ni3 and Ni4 is less sure than the known error says. In our repeats of gradients over 0.3 × 10²¹ V/m² that passed our other checks, our DFT code's and VASP's sizes differed by over a quarter at 17 of 48 sites of Ni and 12 of 44 of Ir, against 4% of all others.", "The gradients are those of the magnetic state, whose order, uneven filling of the orbitals or slight distortion can give a site a gradient or an asymmetry that the structure's symmetry forbids. Where it makes a site's atoms differ, the largest is given. An NQR line leaves out the hyperfine field of that order, which would split it.", "The remaining notes are on the crystal's structure and ground state.", "In our tests on oxides, the gap in r²SCAN with a U missed measured ones by 0.5 eV on average, and was about as often too wide as too narrow.", "r²SCAN+U can choose the wrong magnetic order, or give one to a crystal that really has none."], "caution": "Some of these results are doubtful; see the notes after them.", "structure": {"cell": {"a": 4.966, "b": 6.27, "c": 6.96, "alpha": 109.45, "beta": 96.54, "gamma": 104.39}, "sites": [["Na", "1a", 0, 0, 0], ["Na", "1a", 0.1949, 0.4328, 0.4415], ["Na", "1a", 0.5845, 0.1939, 0.2041], ["Na", "1a", 0.787, 0.6286, 0.6313], ["Mg", "1a", 0.3952, 0.3136, 0.8164], ["Ni", "1a", 0.1921, 0.9149, 0.4149], ["Ni", "1a", 0.5918, 0.7105, 0.2171], ["Ni", "1a", 0.7924, 0.1202, 0.6158], ["Ni", "1a", 0.9904, 0.5115, 0.0224], ["O", "1a", 0.0697, 0.4416, 0.7559], ["O", "1a", 0.0843, 0.9928, 0.6731], ["O", "1a", 0.2833, 0.8192, 0.148], ["O", "1a", 0.2966, 0.4114, 0.1118], ["O", "1a", 0.505, 0.8003, 0.4835], ["O", "1a", 0.5048, 0.239, 0.5341], ["O", "1a", 0.7024, 0.6353, 0.9592], ["O", "1a", 0.7303, 0.2123, 0.9125], ["O", "1a", 0.8771, 0.0101, 0.32], ["O", "1a", 0.8776, 0.5833, 0.2837]], "relaxed_in": "r²SCAN+U (U = 2.4 eV on Ni)", "starting_structure": "a calculated one from the Materials Project"}, "values": {"sites": {"Na1": {"Vzz_1e21_V_per_m2": -1.87, "asymmetry": 0.42, "Vzz_axis": "at 38° to its shortest bond (to O)", "isotope": "23Na", "quadrupole_coupling_size_MHz": 4.71, "highest_NQR_line_MHz": 2.42}, "Na2": {"Vzz_1e21_V_per_m2": -1.3, "asymmetry": 0.25, "Vzz_axis": "at 34° to its shortest bond (to O)", "isotope": "23Na", "quadrupole_coupling_size_MHz": 3.28, "highest_NQR_line_MHz": 1.66}, "Na3": {"Vzz_1e21_V_per_m2": -1.88, "asymmetry": 0.63, "Vzz_axis": "at 25° to its shortest bond (to O)", "isotope": "23Na", "quadrupole_coupling_size_MHz": 4.72, "highest_NQR_line_MHz": 2.51}, "Na4": {"Vzz_1e21_V_per_m2": -2.07, "asymmetry": 0.68, "Vzz_axis": "at 37° to its shortest bond (to O)", "isotope": "23Na", "quadrupole_coupling_size_MHz": 5.2, "highest_NQR_line_MHz": 2.8}, "Mg": {"Vzz_1e21_V_per_m2": 1.14, "asymmetry": 0.51, "isotope": "25Mg", "quadrupole_coupling_size_MHz": 5.46, "highest_NQR_line_MHz": 1.57}, "Ni1": {"Vzz_1e21_V_per_m2": -6.7, "asymmetry": 0.9, "isotope": "61Ni", "quadrupole_coupling_size_MHz": 26.2, "highest_NQR_line_MHz": 14.8}, "Ni2": {"Vzz_1e21_V_per_m2": -2.57, "asymmetry": 0.94, "isotope": "61Ni", "quadrupole_coupling_size_MHz": 10.1, "highest_NQR_line_MHz": 5.73}, "Ni3": {"Vzz_1e21_V_per_m2": -5.32, "asymmetry": 0.74, "isotope": "61Ni", "quadrupole_coupling_size_MHz": 20.8, "highest_NQR_line_MHz": 11.3}, "Ni4": {"Vzz_1e21_V_per_m2": -0.78, "asymmetry": 0.96, "isotope": "61Ni", "quadrupole_coupling_size_MHz": 3.04, "highest_NQR_line_MHz": 1.74}, "O1": {"Vzz_1e21_V_per_m2": -11.2, "asymmetry": 0.96, "isotope": "17O", "quadrupole_coupling_size_MHz": 6.91, "highest_NQR_line_MHz": 1.84}, "O2": {"Vzz_1e21_V_per_m2": -11.1, "asymmetry": 0.4, "isotope": "17O", "quadrupole_coupling_size_MHz": 6.88, "highest_NQR_line_MHz": 2.0}, "O3": {"Vzz_1e21_V_per_m2": -4.65, "asymmetry": 0.55, "isotope": "17O", "quadrupole_coupling_size_MHz": 2.88, "highest_NQR_line_MHz": 0.821}, "O4": {"Vzz_1e21_V_per_m2": -11.5, "asymmetry": 0.45, "isotope": "17O", "quadrupole_coupling_size_MHz": 7.14, "highest_NQR_line_MHz": 2.06}, "O5": {"Vzz_1e21_V_per_m2": 6.87, "asymmetry": 0.71, "isotope": "17O", "quadrupole_coupling_size_MHz": 4.26, "highest_NQR_line_MHz": 1.18}, "O6": {"Vzz_1e21_V_per_m2": 8.74, "asymmetry": 0.72, "isotope": "17O", "quadrupole_coupling_size_MHz": 5.41, "highest_NQR_line_MHz": 1.5}, "O7": {"Vzz_1e21_V_per_m2": -13.1, "asymmetry": 0.36, "isotope": "17O", "quadrupole_coupling_size_MHz": 8.1, "highest_NQR_line_MHz": 2.37}, "O8": {"Vzz_1e21_V_per_m2": 13.8, "asymmetry": 0.47, "isotope": "17O", "quadrupole_coupling_size_MHz": 8.52, "highest_NQR_line_MHz": 2.46}, "O9": {"Vzz_1e21_V_per_m2": 8.48, "asymmetry": 0.72, "isotope": "17O", "quadrupole_coupling_size_MHz": 5.25, "highest_NQR_line_MHz": 1.45}, "O10": {"Vzz_1e21_V_per_m2": -8.99, "asymmetry": 0.49, "isotope": "17O", "quadrupole_coupling_size_MHz": 5.56, "highest_NQR_line_MHz": 1.6}}}, "ground_state": {"method": "r²SCAN+U", "program": "our DFT code", "energy_above_hull_meV_per_atom": 11, "magnetic_order": "ferromagnetic", "kind_of_order_is_decided_in_this_method": false}, "notes_on_the_results": {"notes": ["Where the asymmetry is near 1, Vzz's sign and axis say little.", "The remaining notes are on the crystal's structure and ground state.", "Learned potentials relaxed some other structures of this formula and put them higher, and DFT didn't calculate them, so one may still be lower.", "The magnetic order is undecided, since the lowest states are too close to rank with confidence.", "The gap depends on the order: in r²SCAN+U and on the same k-points, another state, with opposed spins and no net moment, has a gap that is 0.13 eV wider.", "The electrons with a U may settle in several states, and this is the lowest that a search found in this cell."]}, "run_times": {"this_property": ["Our DFT code, r²SCAN+U single point with electric field gradients (19 atoms, 240 k-points, spin-polarised): 4.0 min on 16 vCPUs (Intel Xeon)."]}}